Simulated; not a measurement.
{"formula": "CoAu2Sn6", "space_group": "P2_1/c", "property": "relaxed structure and formation energy", "method": {"name": "r²SCAN", "program": "dft", "known_error": "On magnetic metals in our tests, it missed measured formation enthalpies by 0.08 eV per atom and volumes by 2% on average. Its competing phases and elements may have used any of our builds. Put on one zero, their energies agreed within 0.13 meV per atom in nine of ten, but about one magnetic run in fifty ended in another state."}, "notes": ["A learned potential took the relaxation's first steps, and DFT finished it. No distortion of lower symmetry was looked for, except any that an order of spins or orbitals brings, so the crystal may be unstable against one.", "The values with spin–orbit coupling rest on a further run, with no atom moved and the spins started along c. All the others leave it out.", "The hull is built from a list of measured and predicted phases of these elements, in the same method. Most of those were relaxed by a learned potential and then loosely by DFT, which in a few left the potential's cell as it was.", "In our tests the cohesive energies of 22 transition metals missed by 0.4 eV per atom on average, and a compound carries its elements' errors in proportion.", "The states at the Fermi level are averaged over about 0.1 eV.", "A label such as Sn1 counts that element's sites, in the structure's order.", "The formation energy is relative to ferromagnetic fcc Co (lower in r²SCAN than its usual form), fcc Au and grey Sn.", "Our list of phases has no other structure of this formula, so none was compared.", "r²SCAN puts the magnetic metals Cr, Fe and Co too low in energy beside many of their compounds, so one that has been made can seem unstable, most of all where that element is among its competing phases. In our tests, the formation energies of CoSb, Co₂P, Zr₂Co, HfCo₂, FeGe, FeSi and Cr₃Si lay about 0.1 to 0.2 eV per atom above measured ones, but those of Pt's alloys with Cr or Fe (CrPt₃, FePt, FePt₃ and Fe₃Pt) lay about as far below. r²SCAN puts grey tin, the reference for Sn, about 0.1 eV per atom too far below white tin, the metal (against the real difference in Mehl et al., arXiv:2010.07168). So a metal's formation energy can be about 0.1 eV too high for each Sn atom, as our fit to measured intermetallics also finds, with a wide scatter. That changes its energy above the hull only where elemental Sn is a competing phase.", "r²SCAN can give a metal moments that are too large, or that the real one lacks, and can choose the wrong order."], "caution": "Some of these results are doubtful; see the notes after them.", "structure": {"cell": {"a": 7.23, "b": 6.637, "c": 11.009, "beta": 129.38}, "sites": [["Co", "2a", 0, 0, 0], ["Au", "4e", 0.2336, 0.1716, 0.744], ["Sn", "4e", 0.0959, 0.1639, 0.43], ["Sn", "4e", 0.2826, 0.6426, 0.4512], ["Sn", "4e", 0.3873, 0.5639, 0.7833]], "relaxed_in": "r²SCAN", "before_relaxation": {"source": "a calculated one from the Alexandria database", "space_group": "P2_1/c", "cell": {"a": 7.15, "b": 6.714, "c": 11.138, "beta": 128.66}, "sites": [["Co", "2a", 0, 0, 0], ["Au", "4e", 0.2406, 0.15, 0.7482], ["Sn", "4e", 0.0999, 0.1701, 0.4328], ["Sn", "4e", 0.2765, 0.6581, 0.4513], ["Sn", "4e", 0.3814, 0.5492, 0.7811]]}}, "values": {"formation_energy_eV_per_atom": 0.054, "energy_above_hull_meV_per_atom": 118, "cohesive_energy_eV_per_atom": 3.41, "band_gap_eV": 0.0, "states_at_fermi_level_per_eV_per_atom": 0.47, "unenhanced_sommerfeld_coefficient_mJ_per_K2_per_mol_of_atoms": 1.11, "density_g_per_cm3": 9.48, "volume_Å3_per_atom": 22.69, "magnetic_order": "antiferromagnetic", "kind_of_order_is_decided_in_this_method": false, "net_moment_μB_per_formula_unit": 0.0, "formation_energy_with_spin_orbit_eV_per_atom": 0.053, "band_gap_with_spin_orbit_eV": 0.0, "states_at_fermi_level_with_spin_orbit_per_eV_per_atom": 0.48, "dimensions_of_bonding": 3, "is_polar": false, "nearest_neighbours_Å": {"Co–Sn": 2.58, "Au–Sn": 2.76}, "neighbours": {"Co": "6 Sn (2 at 2.58, 2 at 2.59 and 2 at 2.60 Å) and 2 Au at 3.01 Å", "Au": "8 Sn at 2.76 to 3.15 Å and 1 Co at 3.01 Å", "Sn1": "1 Co at 2.59 Å, 3 Au (1 at 2.92, 1 at 2.93 and 1 at 2.99 Å) and 3 Sn (1 at 3.07 and 2 at 3.25 Å)", "Sn2": "1 Co at 2.60 Å, 3 Au (2 at 2.94 and 1 at 3.15 Å) and 4 Sn at 3.09 to 3.27 Å", "Sn3": "1 Co at 2.58 Å, 2 Au at 2.76 and 3.03 Å and 4 Sn at 3.07 to 3.27 Å"}, "lowest_mixture_of_other_formulas": [{"formula": "Au2Sn3", "space_group": "Pnma", "share_of_atoms": 0.556, "formation_energy_eV_per_atom": -0.115, "structure_is_from": "our own calculations"}, {"formula": "Sn", "share_of_atoms": 0.333}, {"formula": "Co", "share_of_atoms": 0.111}], "energy_above_that_mixture_meV_per_atom": 118}, "notes_on_the_results": {"notes": ["The magnetic order is undecided, since the lowest states are too close to rank with confidence."]}, "run_times": {"relaxation_and_ground_state": ["The learned potential PET-OMat, first guess at the structure, which DFT may not use (18 atoms): 14 s on 4 vCPUs (AMD EPYC).", "r²SCAN single point (18 atoms, 24 k-points, spin-polarised): 55 s on 4 vCPUs (Intel Xeon).", "r²SCAN single point, 15 runs: from 11 s (18 atoms, 96 k-points, spin-polarised, light settings) to 92 s (36 atoms, 40 k-points, spin-polarised, light settings) on 16 vCPUs, summing to 14 min.", "r²SCAN relaxation, 3 runs (spin-polarised): from 30 s (18 atoms, 96 k-points, 6 steps) to 6.0 min (36 atoms, 112 k-points, 5 steps) on 16 vCPUs, summing to 9.6 min.", "r²SCAN single point with band energies (36 atoms, 112 k-points, bands at 174 k-points, spin-polarised): 4.7 min on 16 vCPUs (AMD EPYC).", "r²SCAN single point with density of states (36 atoms, 24 k-points, 192-point k-mesh for the density of states, spin-polarised): 98 s on 16 vCPUs (Intel Xeon).", "r²SCAN+SOC single point with density of states (36 atoms, 24 k-points, 192-point k-mesh for the density of states): 4.8 min on 16 vCPUs (AMD EPYC).", "Together these used 9.3 vCPU-hours."]}}